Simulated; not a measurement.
{"case": "N in place of Si at the interface of C54-TiSi₂(010) on Si(001)", "method": "The results below are calculated by density functional theory, and not measured. Each follows the name of its functional. The learned potential PET-MAD relaxed 283 starting structures. From its lowest, undistorted sites and displacements of the best, r²SCAN in our DFT code (PAW, 500 eV, Gaussian smearing of 0.1 eV) relaxed 38 to 0.02 eV/Å on a shifted 3×3 k-mesh, and gave the listed sites' values on 5×5. The slab has a dipole correction. Its two ends are held, at the distance that PET-MAD's relaxation or else the clean cell gave, unless r²SCAN's stress across it was over 0.3 GPa and so reset that. HSE06, also in our DFT code, ran on the whole cell at r²SCAN's structures. Its value is its difference from r²SCAN on 3×3, added to r²SCAN's. Taking that on 2×2 instead moves the energies and shifts that are given by up to 0.05 eV. For 6 of HSE06's sites our DFT code warned that a state with a gap or unpaired electrons might lie lower, which wasn't pursued. Band edges are the bulk crystal's in the same functional, placed in the cell by the potential at its atoms. For the lower density, only each region's lowest site, and any undistorted rival of a distorted one, were relaxed again by r²SCAN in a wider cell, with spin where they had it and values on 3×3. The meshes leave a change of under about 0.03 eV between the densities unresolved. A site has spin only where a moment is given. Nothing has spin–orbit coupling.", "check_against_measurements": "This method failed its check against measurements: r²SCAN missed 14 segregation and partition energies at silicides and germanides by 0.46 eV (root mean square), against 0.28 eV for guessing zero, though nearly all of those rest on one study each and about half weren't at equilibrium. Its shifts at the lowest site missed 22 measured changes in the effective barrier, mostly at unknown densities of dopant, by 0.26 eV, against 0.29 eV for guessing no change, and had the right sign for only 11 of the 15 that were 0.1 eV or more. No measurement tested the segregation energy from the semiconductor's interior, which site is lowest, the barriers themselves, or any value in HSE06 or at the lower density.", "numerical_checks": "In 24 cases at contacts, r²SCAN single points in VASP came within 0.08 eV of our DFT code's for one segregation energy each and any shift, and a finer k-mesh moved those by up to 0.04 eV. A longer search found no lower site for that energy but for a form of Se in Si that only a dense sheet can take. A slab thinner by a fifth moved four dopants' energies at one contact by up to 0.07 eV from the semiconductor's interior and 0.13 eV from the metal's.", "limits": "This is one ordered interface at 0 K, with one dopant atom in each cell. It has no steps, dislocations, vacancies, clusters or second phases, which can dominate a real sample, and nothing tests whether so much of the dopant would dissolve.", "interface": "Calculated figures here are r²SCAN's, unless another method is named. C54-TiSi₂ (space group Fddd, with a = 8.23, b = 4.78 and c = 8.52 Å before straining) is laid with its (010) face on Si(001), and its [1 0 0] direction along the semiconductor's [3 1 0]. The semiconductor has r²SCAN's own lattice, and the contact is strained to fit it, by +4.6% along that direction and +1.0% across it. That leaves it under a mean tension of 5.6 GPa, which a relaxed film lacks. That stress lowers a dopant's energy inside the contact by about 0.17 eV for each 5 Å³ that it adds, and does the opposite for one that shrinks the crystal. This orientation was picked because it fits a small cell, and needn't be the one in which a real film grows. The Si ends in a plane of 5 Si, with 1 bond between those atoms. The next plane has 1 Ti, and the one over it 4 Si and 2 Ti. The bonds from the semiconductor to the contact, up to 1.2 times the sum of the covalent radii, are 18 Si–Ti of 2.52 to 3.15 Å and 6 Si–Si of 2.41 to 2.45 Å. The slab has 29 Å of the semiconductor under 17 Å of the contact. The contact's far face is held on the strained crystal's sites, and is bare. The clean slab is calculated without spin, though r²SCAN would give that face moments of up to 0.5 μB an atom. Hydrogen closes every bond of the semiconductor's far face. The learned potential PET-MAD searched over where each crystal ends and how the two lie, with single atoms of Ti and Si added or removed, and r²SCAN relaxed 10 of its lowest structures. The lowest of those was taken. Short anneals with that potential then found no lower arrangement of the same atoms. The search may have missed a lower structure, and kept only abrupt ones, so any mixing or further reaction of the two crystals is left out. The structure wasn't compared with a measured one.", "definitions": "The segregation energy is that of the cell with N on the lowest site found at the interface, less that with it on the lowest found in one side's interior, both in place of Si. It is negative where the dopant prefers the interface, which reaches from about 3.4 Å under the boundary to 4.2 Å over it. The boundary is the height at which Si, below, meets C54-TiSi₂. The energies in sites count from that lowest site at the interface. Every cell is neutral and has one dopant, so in an interior too the dopants form a sheet. Its carriers can pass to the other side, 1 to 2 nm away, so that reference isn't a bulk crystal's at a set Fermi level. The shift is the doped cell's barrier for electrons less the clean cell's, from the electrostatic potential at the deep atoms of each side, so that it includes any band bending in the first 1 to 2 nm. The barrier for holes changes by as much the other way. A barrier lies between the Fermi level and a band edge of bulk Si, and is negative where the Fermi level is in that band. N was also tried in place of Ti or as an interstitial, with DFT only where the potential put that near the lowest. Sites that replace different atoms are compared at the chemical potentials that the crystals Si and TiSi₂ set.", "warnings": ["In r²SCAN the fit leaves C54-TiSi₂ under a mean tension of 5.6 GPa, which can move a misfitting dopant's energy there by tenths of an eV from a relaxed film's.", "Some of these results are doubtful; see the notes after them."], "dopant_density_in_1e14_per_cm2": 1.35, "segregation_energy_eV": {"from the interior of Si": {"r2SCAN": -2.18, "HSE06": -2.48}, "from the interior of C54-TiSi₂": {"r2SCAN": -2.51, "HSE06": -2.96}}, "electron_barrier_shift_eV": {"r2SCAN": 0.26, "HSE06": 0.32}, "lowest_site_at_the_interface": {"relaxed_in": "r2SCAN", "place": "the second atomic layer of Si", "sort": "in place of Si", "height_over_the_boundary_A": -2.1, "neighbours": "3 Si at 1.75 to 1.83 Å", "replaces_atom": 114, "moved_off_that_site_A": 0.9, "largest_move_of_another_atom_A": 0.8}, "partition_energy_eV": {"inside C54-TiSi₂ less inside Si": {"r2SCAN": 0.33, "HSE06": 0.48}}, "barriers_eV": {"r2SCAN": {"clean": {"for electrons": 0.27, "for holes": 0.51}, "doped": {"for electrons": 0.53, "for holes": 0.25}}, "HSE06": {"clean": {"for electrons": 0.38, "for holes": 0.77}, "doped": {"for electrons": 0.7, "for holes": 0.45}}}, "at_a_lower_density_in_r2SCAN": {"dopant_density_in_1e14_per_cm2": 0.67, "segregation_energy_eV": {"from the interior of Si": -2.06, "from the interior of C54-TiSi₂": -2.39}, "electron_barrier_shift_eV": 0.15, "neighbours_at_the_interface": "3 Si at 1.76 to 1.83 Å"}, "over_all_sorts_of_site_in_r2SCAN": {"lowest_sort": {"at the interface": "as an interstitial", "inside Si": "as an interstitial", "inside C54-TiSi₂": "as an interstitial"}, "segregation_energy_eV": {"from the interior of Si": -2.97, "from the interior of C54-TiSi₂": -1.95}, "electron_barrier_shift_eV": -0.07}, "sites": [{"relaxed_in": "r2SCAN", "place": "the interior of Si", "sort": "in place of Si", "height_over_the_boundary_A": -15.0, "neighbours": "4 Si at 2.01 to 2.02 Å", "replaces_atom": 53, "counts_as_the_interface": false, "energy_eV": {"r2SCAN": 2.22}}, {"relaxed_in": "r2SCAN", "place": "the interior of Si", "sort": "as an interstitial", "height_over_the_boundary_A": -15.0, "neighbours": "3 Si at 1.72 to 1.77 Å", "largest_move_of_another_atom_A": 0.7, "counts_as_the_interface": false, "energy_eV": {"r2SCAN": 2.01}}, {"relaxed_in": "r2SCAN", "place": "the interior of Si", "sort": "in place of Si", "height_over_the_boundary_A": -14.7, "neighbours": "3 Si at 1.84 to 1.85 Å", "replaces_atom": 53, "moved_off_that_site_A": 0.6, "counts_as_the_interface": false, "energy_eV": {"r2SCAN": 2.18, "HSE06": 2.48}, "raises_the_upper_ends_levels_against_the_lowers_by_eV": {"r2SCAN": -0.18}}, {"relaxed_in": "r2SCAN", "place": "the seventh atomic layer of Si", "sort": "in place of Si", "height_over_the_boundary_A": -8.2, "neighbours": "4 Si at 2.01 to 2.03 Å", "replaces_atom": 67, "counts_as_the_interface": false, "energy_eV": {"r2SCAN": 2.13}}, {"relaxed_in": "r2SCAN", "place": "the third atomic layer of Si", "sort": "in place of Si", "height_over_the_boundary_A": -3.3, "neighbours": "3 Si at 1.80 to 1.82 Å", "replaces_atom": 108, "moved_off_that_site_A": 0.7, "largest_move_of_another_atom_A": 0.8, "counts_as_the_interface": true, "energy_eV": {"r2SCAN": 0.67, "HSE06": 0.77}, "electron_barrier_shift_eV": {"r2SCAN": 0.06, "HSE06": 0.09}}, {"relaxed_in": "r2SCAN", "place": "the second atomic layer of Si", "sort": "in place of Si", "height_over_the_boundary_A": -2.1, "neighbours": "3 Si at 1.75 to 1.83 Å", "replaces_atom": 114, "moved_off_that_site_A": 0.9, "largest_move_of_another_atom_A": 0.8, "counts_as_the_interface": true, "energy_eV": {"r2SCAN": 0.0, "HSE06": 0.0}, "electron_barrier_shift_eV": {"r2SCAN": 0.26, "HSE06": 0.32}}, {"relaxed_in": "r2SCAN", "place": "the first atomic layer of Si", "sort": "in place of Si", "height_over_the_boundary_A": -0.6, "neighbours": "3 Si at 1.78 to 1.85 Å", "replaces_atom": 115, "moved_off_that_site_A": 1.0, "counts_as_the_interface": true, "energy_eV": {"r2SCAN": 0.16}, "electron_barrier_shift_eV": {"r2SCAN": -0.04}}, {"relaxed_in": "r2SCAN", "place": "the first atomic layer of Si", "sort": "in place of Si", "height_over_the_boundary_A": -0.1, "neighbours": "2 Si at 1.77 to 1.78 Å and 2 Ti at 2.04 to 2.06 Å", "replaces_atom": 110, "moved_off_that_site_A": 1.2, "largest_move_of_another_atom_A": 0.8, "counts_as_the_interface": true, "energy_eV": {"r2SCAN": 0.07}, "electron_barrier_shift_eV": {"r2SCAN": 0.1}}, {"relaxed_in": "r2SCAN", "place": "the interface", "sort": "as an interstitial", "height_over_the_boundary_A": -0.1, "neighbours": "3 Si at 1.76 to 1.82 Å and 1 Ti at 2.15 Å", "counts_as_the_interface": true, "energy_eV": {"r2SCAN": -0.96, "HSE06": -0.95}, "electron_barrier_shift_eV": {"r2SCAN": -0.07, "HSE06": -0.07}}, {"relaxed_in": "r2SCAN", "place": "the second atomic layer of C54-TiSi₂", "sort": "in place of Si", "height_over_the_boundary_A": 1.1, "neighbours": "1 Si at 1.75 Å and 3 Ti at 2.01 to 2.10 Å", "replaces_atom": 124, "moved_off_that_site_A": 1.1, "largest_move_of_another_atom_A": 0.6, "counts_as_the_interface": true, "energy_eV": {"r2SCAN": 0.04, "HSE06": 0.25}, "electron_barrier_shift_eV": {"r2SCAN": 0.0, "HSE06": 0.01}}, {"relaxed_in": "r2SCAN", "place": "the interior of C54-TiSi₂", "sort": "as an interstitial", "height_over_the_boundary_A": 6.0, "neighbours": "2 Si at 1.74 to 1.75 Å and 3 Ti at 1.89 to 2.40 Å", "counts_as_the_interface": false, "energy_eV": {"r2SCAN": 1.02}}, {"relaxed_in": "r2SCAN", "place": "the interior of C54-TiSi₂", "sort": "in place of Si", "height_over_the_boundary_A": 6.1, "neighbours": "1 Si at 1.78 Å and 3 Ti at 1.87 to 2.39 Å", "replaces_atom": 180, "moved_off_that_site_A": 1.3, "counts_as_the_interface": false, "energy_eV": {"r2SCAN": 2.51, "HSE06": 2.96}}, {"relaxed_in": "r2SCAN", "place": "the interior of C54-TiSi₂", "sort": "as an interstitial", "height_over_the_boundary_A": 9.6, "neighbours": "2 Si at 1.75 Å and 3 Ti at 1.88 to 2.39 Å", "counts_as_the_interface": false, "energy_eV": {"r2SCAN": 0.99}}], "change_in_an_electrons_potential_energy": {"about": "In r²SCAN, with the dopant on that lowest site: the median over the other atoms in slices of 4 Å, against the deep atoms of Si.", "height_over_the_boundary_A": [-29, -26, -22, -18, -14, -10, -6, -2, 2, 6, 10, 14, 17], "eV": [0.0, 0.0, 0.0, 0.0, 0.0, 0.0, 0.02, -0.06, -0.2, -0.26, -0.26, -0.26, -0.27]}, "structures": {"about": "Cartesian positions in Å, both relaxed in r²SCAN. The doped one has the lowest site at the interface, and began from PET-MAD's relaxed structure. Atoms count from 1.", "cell": [[3.8496, 7.6993, 0.0], [-7.6993, 3.8496, 0.0], [0.0, 0.0, 59.586]], "boundary_z": 36.43, "held_atoms": [1, 2, 9, 10, 17, 18, 25, 26, 33, 34, 41, 42, 43, 44, 45, 46, 47, 48, 49, 50, 173, 174, 175, 176, 177, 178, 200, 201, 202, 203, 204, 205], "clean": ["Si -3.531 3.839 7.873", "Si -3.879 5.763 9.159", "Si -1.948 1.913 10.519", "Si -1.911 3.838 11.879", "Si -3.836 11.537 13.239", "Si 0.011 1.913 14.600", "Si -1.914 9.612 15.961", "Si -5.763 3.837 17.322", "Si -3.531 7.689 7.875", "Si -3.879 9.614 9.160", "Si -1.949 5.763 10.519", "Si -1.911 7.688 11.878", "Si 0.014 3.838 13.239", "Si 0.011 5.762 14.600", "Si -5.763 5.762 15.961", "Si -5.763 7.687 17.322", "Si -7.380 3.839 7.875", "Si -0.028 1.913 9.161", "Si -1.948 9.613 10.519", "Si -5.760 3.838 11.879", "Si 0.014 7.687 13.239", "Si 0.011 9.612 14.600", "Si 1.936 5.762 15.961", "Si 1.936 7.686 17.322", "Si 0.321 3.838 7.875", "Si -0.029 5.763 9.159", "Si -5.798 5.763 10.520", "Si -5.761 7.688 11.879", "Si -3.836 3.838 13.240", "Si -3.839 5.763 14.600", "Si -1.914 1.912 15.961", "Si -1.913 3.837 17.321", "Si 0.317 7.688 7.872", "Si -0.027 9.613 9.159", "Si 1.900 5.764 10.519", "Si 1.938 7.688 11.879", "Si -3.836 7.688 13.239", "Si -3.838 9.612 14.600", "Si -1.914 5.762 15.961", "Si -1.913 7.687 17.322", "H -2.058 3.840 7.670", "H -4.098 3.837 6.500", "H -4.095 7.688 6.501", "H -2.058 7.689 7.674", "H -5.907 3.838 7.671", "H 3.602 7.690 6.502", "H -0.246 3.837 6.502", "H 1.794 3.838 7.672", "H 1.790 7.686 7.668", "H -0.251 7.690 6.500", "Si 0.012 7.686 18.684", "Si 0.012 9.612 20.044", "Si 1.936 5.760 21.405", "Si 1.936 7.684 22.766", "Si -3.835 7.686 24.127", "Si -3.837 9.610 25.489", "Si -1.905 5.751 26.850", "Si -1.908 7.671 28.208", "Si 0.021 3.839 29.586", "Si -3.837 3.837 18.683", "Si -3.837 5.761 20.044", "Si -1.913 1.911 21.406", "Si -1.912 3.836 22.767", "Si -3.840 11.534 24.127", "Si 0.008 1.909 25.487", "Si -1.916 9.605 26.854", "Si -5.755 3.841 28.201", "Si 0.012 7.683 29.579", "Si -3.838 7.686 18.683", "Si -3.838 9.611 20.044", "Si -1.913 5.761 21.406", "Si -1.911 7.687 22.766", "Si 0.015 3.834 24.127", "Si 0.018 5.758 25.489", "Si -5.761 5.760 26.838", "Si -5.768 7.680 28.202", "Si -3.844 3.828 29.583", "Si -3.838 11.536 18.683", "Si 0.012 1.912 20.044", "Si -1.912 9.611 21.405", "Si -5.764 3.837 22.766", "Si 0.012 7.685 24.130", "Si 0.008 9.612 25.489", "Si 1.941 5.765 26.854", "Si 1.934 7.698 28.210", "Si -3.843 7.651 29.551", "Si 0.011 3.836 18.683", "Si 0.012 5.761 20.044", "Si -5.762 5.761 21.404", "Si -5.760 7.684 22.766", "Si -3.839 3.836 24.126", "Si -3.831 5.761 25.487", "Si -1.919 1.918 26.850", "Si -1.911 3.834 28.227", "Si -7.679 3.871 29.552", "Si 0.011 5.763 30.950", "Si -5.757 5.755 32.384", "Si -5.655 7.774 33.661", "Si -3.944 3.662 35.020", "Si -4.582 5.644 36.228", "Si 0.014 9.603 30.949", "Si 1.999 5.780 32.226", "Si 2.007 7.657 33.621", "Si -3.801 7.712 35.158", "Si -3.839 9.612 36.748", "Si -3.857 5.744 30.957", "Si -1.898 1.907 32.310", "Si -1.922 3.835 33.662", "Si 3.833 7.658 35.160", "Si 0.685 2.072 36.230", "Si -3.834 9.611 30.833", "Si -1.931 5.760 32.307", "Si -1.978 7.708 33.617", "Si 0.112 4.029 34.951", "Si -0.353 5.997 36.362", "Si 0.034 1.926 30.965", "Si -1.970 9.592 32.232", "Si -5.851 3.742 33.677", "Si 0.014 7.683 34.804", "Si 0.394 9.356 36.374", "Ti -2.752 6.849 37.665", "Ti -5.762 5.777 38.760", "Si 1.625 6.012 37.725", "Si -0.051 3.373 38.125", "Si -2.544 2.439 38.929", "Si -1.269 5.300 38.936", "Ti -4.808 2.893 40.024", "Ti -3.836 9.631 41.186", "Si -0.351 2.052 40.127", "Si 2.253 7.442 40.070", "Si -0.561 6.504 41.273", "Si 0.587 8.920 41.274", "Ti -2.869 6.760 42.425", "Si 1.619 6.043 42.448", "Si 0.325 3.584 42.434", "Ti -1.080 0.867 37.678", "Ti 0.019 7.718 38.804", "Si -3.754 4.366 38.090", "Si -1.603 9.394 37.723", "Si -4.512 8.205 38.916", "Si -3.165 11.054 38.918", "Ti 0.992 4.835 40.039", "Ti -1.911 3.861 41.201", "Si -2.228 7.977 40.060", "Si -3.476 5.657 40.122", "Si -6.337 4.548 41.267", "Si -5.185 7.016 41.266", "Ti -0.953 0.960 42.428", "Si -4.145 4.136 42.434", "Si -1.593 9.377 42.445", "Ti -1.884 3.823 36.472", "Ti -5.761 5.784 43.600", "Si -2.524 2.618 43.611", "Si -1.297 5.104 43.611", "Ti -4.798 2.901 44.789", "Ti -3.836 9.634 45.983", "Si -0.323 2.212 44.799", "Si 2.271 7.431 44.808", "Si -0.603 6.457 45.992", "Si 0.631 8.962 45.993", "Ti -2.872 6.744 47.177", "Ti -5.760 5.784 48.353", "Si 1.600 6.068 47.183", "Si 0.354 3.576 47.178", "Si -2.526 2.635 48.361", "Si -1.295 5.084 48.361", "Ti -4.799 2.898 49.555", "Ti -3.835 9.633 50.735", "Si -0.326 2.189 49.562", "Si 2.277 7.450 49.563", "Si -0.602 6.476 50.767", "Si 0.631 8.942 50.768", "Ti -2.873 6.745 51.897", "Ti -5.760 5.783 53.086", "Si 1.596 6.060 51.897", "Si 0.357 3.582 51.898", "Si -2.529 2.619 53.086", "Si -1.290 5.097 53.085", "Ti 0.013 7.712 43.602", "Si -4.449 8.388 43.618", "Si -3.224 10.879 43.618", "Ti 0.976 4.818 44.790", "Ti -1.911 3.860 45.987", "Si -2.244 7.988 44.808", "Si -3.498 5.507 44.798", "Si -6.380 4.536 45.990", "Si -5.141 7.033 45.989", "Ti -0.950 0.975 47.177", "Ti 0.014 7.709 48.352", "Si -4.176 4.143 47.178", "Si -1.573 9.350 47.183", "Si -4.449 8.405 48.363", "Si -3.222 10.862 48.363", "Ti 0.977 4.819 49.555", "Ti -1.911 3.859 50.736", "Si -2.249 7.967 49.563", "Si -3.495 5.529 49.562", "Si -6.375 4.555 50.769", "Si -5.145 7.012 50.770", "Ti -0.948 0.971 51.897", "Ti 0.014 7.708 53.086", "Si -4.179 4.135 51.897", "Si -1.568 9.356 51.898", "Si -4.454 8.393 53.086", "Si -3.215 10.872 53.085"], "doped": ["Si -3.531 3.839 7.977", "Si -3.879 5.763 9.263", "Si -1.946 1.892 10.624", "Si -1.897 3.811 11.984", "Si -3.818 11.493 13.346", "Si 0.038 1.863 14.707", "Si -1.883 9.545 16.069", "Si -5.723 3.765 17.431", "Si -3.531 7.689 7.979", "Si -3.879 9.614 9.264", "Si -1.946 5.741 10.623", "Si -1.896 7.661 11.983", "Si 0.031 3.794 13.345", "Si 0.038 5.713 14.707", "Si -5.733 5.696 16.069", "Si -5.723 7.615 17.431", "Si -7.380 3.839 7.979", "Si -0.028 1.913 9.265", "Si -1.945 9.591 10.623", "Si -5.746 3.810 11.984", "Si 0.031 7.643 13.345", "Si 0.038 9.562 14.707", "Si 1.966 5.695 16.069", "Si 1.977 7.614 17.431", "Si 0.321 3.838 7.979", "Si -0.029 5.763 9.263", "Si -5.795 5.741 10.625", "Si -5.746 7.661 11.984", "Si -3.818 3.794 13.346", "Si -3.811 5.713 14.707", "Si -1.883 1.845 16.069", "Si -1.873 3.765 17.430", "Si 0.317 7.688 7.976", "Si -0.027 9.613 9.263", "Si 1.903 5.742 10.624", "Si 1.953 7.661 11.985", "Si -3.818 7.644 13.345", "Si -3.811 9.562 14.707", "Si -1.883 5.695 16.069", "Si -1.873 7.614 17.431", "H -2.058 3.840 7.774", "H -4.098 3.837 6.604", "H -4.095 7.688 6.605", "H -2.058 7.689 7.778", "H -5.907 3.838 7.775", "H 3.602 7.690 6.606", "H -0.246 3.837 6.606", "H 1.794 3.838 7.776", "H 1.790 7.686 7.772", "H -0.251 7.690 6.604", "Si 0.055 7.596 18.793", "Si 0.065 9.515 20.154", "Si 1.993 5.648 21.516", "Si 2.001 7.567 22.878", "Si -3.769 7.551 24.244", "Si -3.767 9.472 25.605", "Si -1.819 5.598 26.973", "Si -1.817 7.525 28.330", "Si 0.108 3.642 29.697", "Si -3.795 3.747 18.792", "Si -3.785 5.666 20.154", "Si -1.858 1.799 21.517", "Si -1.848 3.719 22.879", "Si -3.769 11.397 24.235", "Si 0.093 1.768 25.591", "Si -1.841 9.453 26.963", "Si -5.678 3.676 28.319", "Si 0.101 7.551 29.707", "Si -3.795 7.597 18.793", "Si -3.784 9.516 20.156", "Si -1.859 5.649 21.517", "Si -1.847 7.566 22.882", "Si 0.083 3.701 24.237", "Si 0.098 5.613 25.609", "Si -5.682 5.603 26.958", "Si -5.664 7.505 28.342", "Si -3.740 3.631 29.664", "Si -3.794 11.446 18.793", "Si 0.064 1.817 20.154", "Si -1.855 9.497 21.518", "Si -5.697 3.719 22.876", "Si 0.081 7.546 24.244", "Si 0.081 9.471 25.597", "Si 2.020 5.599 26.984", "Si 2.010 7.544 28.319", "Si -3.726 7.449 29.702", "Si 0.054 3.747 18.792", "Si 0.064 5.666 20.155", "Si -5.707 5.649 21.515", "Si -5.695 7.567 22.878", "Si -3.771 3.704 24.240", "Si -3.752 5.621 25.609", "Si -1.834 1.753 26.941", "Si -1.811 3.653 28.318", "Si -7.612 3.680 29.665", "Si 0.086 5.598 31.013", "Si -5.590 5.494 32.414", "Si -5.754 7.477 33.656", "Si -4.457 3.313 35.741", "Si -4.913 5.732 36.274", "Si 0.115 9.469 31.106", "Si 2.030 5.558 32.311", "Si 1.987 7.466 33.645", "Si -3.868 7.587 35.144", "Si -3.902 9.495 36.726", "Si -3.668 5.489 31.074", "Si -1.789 1.811 32.476", "Si -1.365 3.643 33.994", "Si 3.730 7.540 35.214", "Si 0.479 2.272 35.811", "Si -3.758 9.423 30.967", "Si -1.755 5.489 32.479", "Si -1.979 7.515 33.668", "N 0.387 3.324 34.418", "Si -0.473 5.961 36.519", "Si 0.124 1.718 31.084", "Si -1.897 9.449 32.372", "Si -5.853 3.589 33.855", "Si 0.009 7.495 34.837", "Si 0.634 9.076 36.419", "Ti -2.898 6.834 37.644", "Ti -5.807 5.940 38.858", "Si 1.598 6.082 37.766", "Si 0.135 3.715 37.858", "Si -2.548 2.624 38.956", "Si -1.374 5.250 38.977", "Ti -4.878 2.967 40.014", "Ti -3.868 9.741 41.165", "Si -0.370 2.277 40.097", "Si 2.203 7.530 40.014", "Si -0.613 6.561 41.241", "Si 0.565 9.021 41.243", "Ti -2.894 6.827 42.410", "Si 1.589 6.132 42.427", "Si 0.294 3.661 42.435", "Ti -0.990 1.177 37.602", "Ti -0.044 7.807 38.733", "Si -4.022 4.355 37.972", "Si -1.578 9.583 37.601", "Si -4.514 8.292 38.955", "Si -3.217 11.208 38.901", "Ti 0.960 4.893 40.046", "Ti -1.967 3.946 41.240", "Si -2.249 8.073 40.044", "Si -3.552 5.669 40.122", "Si -6.409 4.651 41.255", "Si -5.211 7.091 41.283", "Ti -0.998 1.032 42.417", "Si -4.214 4.200 42.441", "Si -1.631 9.439 42.424", "Ti -2.026 3.844 36.539", "Ti -5.797 5.861 43.610", "Si -2.561 2.683 43.612", "Si -1.325 5.185 43.617", "Ti -4.830 2.946 44.789", "Ti -3.855 9.692 45.978", "Si -0.359 2.271 44.796", "Si 2.244 7.486 44.796", "Si -0.623 6.515 45.987", "Si 0.612 9.012 45.988", "Ti -2.892 6.780 47.173", "Ti -5.772 5.830 48.350", "Si 1.582 6.108 47.175", "Si 0.334 3.614 47.171", "Si -2.535 2.676 48.358", "Si -1.306 5.124 48.359", "Ti -4.808 2.914 49.554", "Ti -3.837 9.660 50.732", "Si -0.335 2.213 49.563", "Si 2.268 7.471 49.558", "Si -0.602 6.498 50.764", "Si 0.631 8.962 50.771", "Ti -2.873 6.745 51.897", "Ti -5.760 5.783 53.086", "Si 1.596 6.060 51.897", "Si 0.357 3.582 51.898", "Si -2.529 2.619 53.086", "Si -1.290 5.097 53.085", "Ti -0.014 7.788 43.597", "Si -4.472 8.468 43.603", "Si -3.254 10.958 43.609", "Ti 0.952 4.871 44.785", "Ti -1.934 3.920 45.985", "Si -2.273 8.043 44.798", "Si -3.529 5.555 44.792", "Si -6.403 4.592 45.982", "Si -5.159 7.090 45.986", "Ti -0.968 1.008 47.176", "Ti 0.004 7.752 48.351", "Si -4.199 4.179 47.175", "Si -1.589 9.393 47.173", "Si -4.459 8.447 48.359", "Si -3.231 10.900 48.359", "Ti 0.966 4.837 49.552", "Ti -1.912 3.886 50.732", "Si -2.259 7.989 49.561", "Si -3.508 5.546 49.558", "Si -6.376 4.575 50.765", "Si -5.145 7.036 50.772", "Ti -0.948 0.971 51.897", "Ti 0.014 7.708 53.086", "Si -4.179 4.135 51.897", "Si -1.568 9.356 51.898", "Si -4.454 8.393 53.086", "Si -3.215 10.872 53.085"]}, "notes_on_the_results": {"warnings": ["At the interface r²SCAN puts N 0.96 eV lower as an interstitial, so the main values aren't those of its lowest site.", "In r²SCAN a site in the second atomic layer of C54-TiSi₂ is only 0.04 eV over the interface's lowest and gives a shift of +0.00 eV, so the shift hangs on which is taken.", "In r²SCAN a site in the first atomic layer of Si is only 0.07 eV over the interface's lowest and gives a shift of +0.10 eV, so the shift hangs on which is taken.", "Inside Si, r²SCAN puts N 0.17 eV lower as an interstitial, so the main value from there isn't counted from its lowest site.", "Inside C54-TiSi₂, r²SCAN puts N 1.52 eV lower as an interstitial, so the main value from there isn't counted from its lowest site.", "With spin, a site in the interior of Si kept a moment, but the metal turned magnetic too. It is given without spin, and so lies somewhat too high."]}, "run_times": ["r²SCAN relaxation in our DFT code, 53 runs (205 to 206 atoms): 273 to 957 s each on 16 vCPUs (AMD EPYC).", "search of the dopant's sites with the learned potential PET-MAD (205 atoms): 1,424 s on 16 vCPUs (AMD EPYC).", "r²SCAN single point in our DFT code, 30 runs (2 to 206 atoms): 3 to 755 s each on 16 vCPUs (AMD EPYC).", "run in our DFT code that needed a larger machine, 5 runs (205 to 206 atoms): 564 to 918 s each on 16 vCPUs (AMD EPYC).", "r²SCAN single point in our DFT code, 10 runs (205 to 410 atoms): 261 to 813 s each on 32 vCPUs (AMD EPYC).", "HSE06 single point in our DFT code, 14 runs (205 to 206 atoms): 206 to 547 s each on 32 vCPUs (AMD EPYC).", "HSE06 single point in our DFT code (2 atoms): 7 s on 16 vCPUs (AMD EPYC).", "r²SCAN relaxation in our DFT code, 5 runs (410 atoms): 339 to 650 s each on 32 vCPUs (AMD EPYC).", "r²SCAN band edges of a bulk crystal in our DFT code, 2 runs (2 atoms): 5 s each on 16 vCPUs (AMD EPYC).", "HSE06 band edges of a bulk crystal in our DFT code (2 atoms): 7 s on 16 vCPUs (AMD EPYC)."]}